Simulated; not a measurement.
{"formula": "SrF2", "space_group": "Fm-3m", "property": "elastic stiffness", "method": {"name": "r²SCAN, from the stresses under strains of about 1% with the atoms relaxed, at 0 K", "program": "dft", "known_error": "In our tests of r²SCAN on semiconductors and insulators without moments, the bulk modulus was typically 6% from the measured one (167 crystals), and the shear modulus 4%, mostly too high (57)."}, "notes": ["The constants are the independent ones, in Voigt's notation.", "The first three moduli are a polycrystal's, as Hill's means of Reuss's and Voigt's bounds, and they give the sound speeds and the Debye temperature. The hydrostatic bulk modulus is a single crystal's, in the limit of zero pressure. The minimum conductivity is Cahill's estimate of what vibrations alone would carry in the same solid fully disordered, at high temperature, and isn't the crystal's.", "An elastically stable crystal can still have unstable vibrations.", "The remaining notes are on the crystal's structure and ground state.", "The gap of a halide in r²SCAN is typically 25 to 35% too narrow, by our tests."], "values": {"bulk_modulus_GPa": 74.4, "shear_modulus_GPa": 35.5, "young_modulus_GPa": 92.0, "poisson_ratio": 0.29, "elastically_stable": true, "elastic_constants_GPa": {"C11": 128, "C12": 47.8, "C44": 32.9}, "density_g_per_cm3": 4.3, "hydrostatic_bulk_modulus_GPa": 74.4, "bulk_modulus_bounds_GPa": [74.4, 74.4], "shear_modulus_bounds_GPa": [35.4, 35.7], "universal_anisotropy_index": 0.04, "bulk_over_shear_modulus": 2.09, "young_moduli_along_x_y_z_GPa": [101, 101, 101], "linear_compressibilities_along_x_y_z_per_TPa": [4.48, 4.48, 4.48], "longitudinal_sound_speed_km_per_s": 5.32, "transverse_sound_speed_km_per_s": 2.88, "mean_sound_speed_km_per_s": 3.21, "debye_temperature_K": 378, "minimum_lattice_thermal_conductivity_W_per_m_K": 0.96}, "measured": ["The measured bulk modulus is 71.4 GPa, at 298 K, by ultrasonic pulse superposition, on a single crystal (Jones, thesis, 1976).", "The measured isotropic shear modulus is 35 GPa, at 298 K, by ultrasonic pulse superposition, on a single crystal (Jones, thesis, 1976).", "The measured isotropic Young's modulus is 90 GPa (quoted by Sanghera et al., Materials, 2012).", "The measured hardness is 1.68 GPa, a Vickers hardness, under a 50 g load, by indentation, on a single crystal (Newberg et al., NTIS Report AD-A023 460, 1976).", "The measured Debye temperature is 380 K, from the elastic constants, on a single crystal (Gerlich, Physical Review, 1964).", "The measured elastic constants are C₁₁ = 124.8 GPa and C₄₄ = 31.9 GPa, at 298 K, by ultrasonic pulse superposition, on a single crystal (Jones, thesis, 1976).", "The measured elastic constant C₁₂ is 44.6 GPa, at room temperature, on a single crystal (quoted by Yousefpour and Bhattacharya, arXiv:2612.09144, 2026).", "Crystals usually soften as they warm, so a modulus that is measured at room temperature tends to lie below the true one at 0 K.", "A hardness depends on the load, and on the sample's defects and grain size.", "Measured: C11 128.2 GPa (fluorite, single crystal, 77 K, ultrasonic).", "Measured: C11 123.5 GPa (fluorite, single crystal, 300 K, ultrasonic).", "Measured: C12 42.98 GPa (300 K, ultrasonic pulse-echo).", "Measured: C12 43.05 GPa (fluorite, single crystal, 300 K, ultrasonic).", "Measured: C44 31.28 GPa (fluorite, single crystal, 300 K, ultrasonic).", "Measured: Debye temperature 380 K.", "Measured: Debye temperature 378 K (cubic, single crystal).", "Measured: Poisson's ratio 0.29 (cubic, 293 K, polycrystal average from single-crystal data).", "Measured: Poisson's ratio 0.287 (300 K, Hill average of single-crystal elastic constants).", "Measured: Poisson's ratio 0.29.", "Measured: Young's modulus 85 GPa (single crystal).", "Measured: Young's modulus 88 GPa (298 K).", "Measured: bulk modulus 71.3 GPa.", "Measured: bulk modulus 74 GPa.", "Measured: density 4.24 g/cm³ (fluorite).", "Measured: density 4.24 g/cm³ (theoretical full density).", "Measured: density 4.277 g/cm³ (cubic, single crystal, 300 K).", "Measured: longitudinal speed of sound 5.208 km/s (300 K, Hill average of single-crystal elastic constants).", "Measured: longitudinal speed of sound 5.249 km/s (fluorite, 298 K, Hill average of single-crystal constants, ultrasonic pulse).", "Measured: longitudinal speed of sound 5.21 km/s (fluorite, polycrystal).", "Measured: shear modulus 35 GPa (cubic, 293 K, polycrystal average from single-crystal data).", "Measured: shear modulus 34.5 GPa.", "Measured: transverse speed of sound 2.844 km/s (fluorite, 300 K, Hill average of single-crystal constants, ultrasonic pulse).", "Measured: transverse speed of sound 2.845 km/s (300 K, Hill average of single-crystal elastic constants)."], "structure": {"cell": {"a": 5.791}, "sites": [["Sr", "4a", 0, 0, 0], ["F", "8c", 0.25, 0.25, 0.25]], "relaxed_in": "r²SCAN", "starting_structure": "a calculated one from the Materials Project"}, "ground_state": {"method": "r²SCAN", "program": "dft", "energy_above_hull_meV_per_atom": 0, "magnetic_order": "none"}, "notes_on_the_results": {"notes": ["The remaining notes are on the crystal's structure and ground state.", "The crystal's relaxation began in space group Pnma with 12 atoms in the primitive cell, and ended within 0.03 Å of the higher symmetry of space group Fm-3m."]}, "run_times": {"this_property": ["r²SCAN relaxation in a fixed cell for the elastic constants, 2 runs (3 atoms, 7×7×7 k-mesh, 3 steps): 8 s each on 4 vCPUs (AMD EPYC)."]}}